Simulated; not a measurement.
{"formula": "Sr2RhPd3Ge4", "space_group": "P-4m2", "property": "optical response and colour of a metal", "method": {"name": "r²SCAN", "program": "dft", "known_error": "In our tests on 21 metals, its reflectance near 633 nm missed the measured one by 4 percentage points in the median, but by 19 to 28 in copper, TiN and AuAl₂, and in an earlier test by 38 in VN."}, "notes": ["The spectrum is that of independent particles, without local fields or spin–orbit coupling. The free electrons' damping isn't calculated, but taken as 0.1 eV. The transitions between bands are smeared by 0.1 eV, and their lifetimes, which would smooth peaks and dips, are left out.", "A reflectance is a flat surface's at normal incidence, and the colour is that of its mirror reflection in daylight. They and ε are means over polarisations. The film is free-standing and has that mean ε, and the sunlight is AM1.5G. The sphere is far smaller than the wavelength, and a value for a range is a mean over photon energy.", "The lowest plasmon is taken as the first energy at which ε₁ rises through zero with an ε₂ under 2, or under 5 if that zero is sharp. The strongest peak of energy loss can lie far higher. Over 8 eV ε₁ often grazes zero, so the plasmon can be many eV wide, and another zero could have counted. Its energy hasn't been tested against measurement."], "structure": {"cell": {"a": 4.305, "c": 10.513}, "sites": [["Sr", "2g", 0, 0.5, 0.2531], ["Rh", "1a", 0, 0, 0], ["Pd", "1b", 0.5, 0.5, 0], ["Pd", "2g", 0, 0.5, 0.6314], ["Ge", "1c", 0.5, 0.5, 0.5], ["Ge", "1d", 0, 0, 0.5], ["Ge", "2g", 0, 0.5, 0.8774]], "relaxed_in": "r²SCAN", "starting_structure": "a calculated one from the Alexandria database"}, "values": {"unscreened_plasma_energy_of_free_electrons_eV": 4.61, "least_unscreened_plasma_energy_over_polarisations_eV": 2.91, "polarisation_of_plasmon_and_onset": "across c", "lowest_plasmon_eV": 13.1, "interband_onset_eV": null, "reflectance_percent": {"450 nm": 48, "550 nm": 60, "633 nm": 65, "650 nm": 66}, "permittivity_at_633_nm": {"ε1": -9.7, "ε2": 13}, "interband_ε2": {"0.5 eV": 38, "0.75 eV": 43, "1 eV": 41, "1.25 eV": 28, "1.5 eV": 21, "2 eV": 12, "3 eV": 5.5, "5 eV": 6.7}, "plasmonic_quality_−ε1/ε2_at_633_nm": 0.75, "colour_CIELAB": {"L*": 82, "a*": 0, "b*": 12, "C*": 12}, "sunlight_absorbed_by_an_opaque_piece_percent": 35, "daylight_through_a_10_nm_film_percent": 39, "width_of_hyperbolic_range_eV": 0.0, "absorption_of_a_small_sphere_in_water_um2_per_um3": {"400 to 700 nm": 32, "700 to 1350 nm": 4.6}, "mean_interband_ε2_from_800_to_2500_nm": 35}, "ground_state": {"method": "r²SCAN", "program": "dft", "energy_above_hull_meV_per_atom": 42, "magnetic_order": "none"}, "notes_on_the_results": {"notes": ["The free electrons' plasma energy is 4.61 eV (5.3 across c and 2.9 along c). The plasmon is given for light polarised across c, where the crystal conducts best. That polarisation's ε₁ first rises through zero at 3.80 eV, but with an ε₂ of 5.4 that is too damped to count as a plasmon. The lowest zero that is sharp, or has little loss, is the plasmon at 13.10 eV.", "Up to 8 eV, the mean ε₂ of the transitions between bands has local peaks of 49 at 0.9 eV and 7.1 at 5.2 eV. For light polarised across c, the ε₂ of the transitions between bands is already over 1 at 0.3 eV, the lowest energy that is looked at, so no onset is given. A clear window, in which it stays under 1 just above the plasmon, is looked for only where the plasmon lies under 5 eV.", "At 633 nm, depending on the polarisation, it reflects 64% across c and 67% along c, a contrast of 3 points.", "The absorption of a small sphere of it in water has no strong, clear peak between 0.5 and 5 eV. The sphere's plasmon needs ε₁ near −3.5 and a small ε₂.", "From 5.53 eV to 7.37 eV, ε₁ is negative for one polarisation and positive for another, and that is the widest of several such stretches. But to count as hyperbolic it has to be larger in size than ε₂ in both, and no such range is 0.05 eV wide. Within that stretch it comes nearest at 6.24 eV, where ε is 0.73 + 4.8i across c and −1.2 + 5.9i along c."]}, "run_times": {"this_property": ["r²SCAN single point with independent-particle optics (10 atoms, 294 k-points, 147-point k-mesh for the optics, 164 bands, k·p interpolation between the k-points): 97 s on 4 vCPUs (AMD EPYC)."]}}